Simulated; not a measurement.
{"formula": "C21H25NO6", "space_group": "P1", "property": "electric field gradients and quadrupole couplings", "method": {"name": "r²SCAN+rVV10", "program": "dft", "known_error": "In our tests on 74 crystals, 83 quadrupole couplings of various elements lay typically 10% from the measured ones, and within 25% four times in five, though small ones can be far off."}, "notes": ["The gradients are for atoms at rest. Vzz is the tensor's principal value of largest size. A coupling is the size of eQVzz/h, for the isotope's tabulated quadrupole moment Q (Stone, IAEA, INDC(NDS)-0833, 2021). A site's number counts its element's sites in the structure's order.", "Our tests had no ²H, and no ¹⁴N in a molecule. Where water or a CH₃, NH₃ or NH₄ group turns, a measured coupling is an average, and can be far smaller.", "The remaining notes are on the crystal's structure and ground state.", "In a crystal of molecules, the gap in r²SCAN+rVV10 was typically 35 to 45% narrower than by G₀W₀ in our tests."], "caution": "Some of these results are doubtful; see the notes after them.", "values": {"sites": {"C1": {"Vzz_1e21_V_per_m2": 4.58, "asymmetry": 0.23}, "C2": {"Vzz_1e21_V_per_m2": 2.04, "asymmetry": 0.36}, "C3": {"Vzz_1e21_V_per_m2": 3.45, "asymmetry": 0.69}, "C4": {"Vzz_1e21_V_per_m2": 4.67, "asymmetry": 0.18}, "C5": {"Vzz_1e21_V_per_m2": 0.85, "asymmetry": 0.45}, "C6": {"Vzz_1e21_V_per_m2": -3.88, "asymmetry": 0.43}, "C7": {"Vzz_1e21_V_per_m2": 0.68, "asymmetry": 0.28}, "C8": {"Vzz_1e21_V_per_m2": 5.08, "asymmetry": 0.04}, "C9": {"Vzz_1e21_V_per_m2": 2.28, "asymmetry": 0.98}, "C10": {"Vzz_1e21_V_per_m2": -3.79, "asymmetry": 0.94}, "C11": {"Vzz_1e21_V_per_m2": 2.88, "asymmetry": 0.09}, "C12": {"Vzz_1e21_V_per_m2": 2.68, "asymmetry": 0.66}, "C13": {"Vzz_1e21_V_per_m2": 2.86, "asymmetry": 0.2}, "C14": {"Vzz_1e21_V_per_m2": 0.75, "asymmetry": 0.7}, "C15": {"Vzz_1e21_V_per_m2": 2.99, "asymmetry": 0.18}, "C16": {"Vzz_1e21_V_per_m2": 1.19, "asymmetry": 0.83}, "C17": {"Vzz_1e21_V_per_m2": 2.6, "asymmetry": 0.17}, "C18": {"Vzz_1e21_V_per_m2": 0.56, "asymmetry": 0.55}, "C19": {"Vzz_1e21_V_per_m2": 2.96, "asymmetry": 0.1}, "C20": {"Vzz_1e21_V_per_m2": 2.76, "asymmetry": 0.22}, "C21": {"Vzz_1e21_V_per_m2": 2.73, "asymmetry": 0.47}, "H1": {"Vzz_1e21_V_per_m2": 2.83, "asymmetry": 0.04, "isotope": "2H", "quadrupole_coupling_size_MHz": 0.196, "highest_NQR_line_MHz": 0.149}, "H2": {"Vzz_1e21_V_per_m2": 2.66, "asymmetry": 0.1, "isotope": "2H", "quadrupole_coupling_size_MHz": 0.184, "highest_NQR_line_MHz": 0.142}, "H3": {"Vzz_1e21_V_per_m2": 2.76, "asymmetry": 0.03, "isotope": "2H", "quadrupole_coupling_size_MHz": 0.191, "highest_NQR_line_MHz": 0.145}, "H4": {"Vzz_1e21_V_per_m2": 2.82, "asymmetry": 0.02, "isotope": "2H", "quadrupole_coupling_size_MHz": 0.195, "highest_NQR_line_MHz": 0.147}, "H5": {"Vzz_1e21_V_per_m2": 2.84, "asymmetry": 0.03, "isotope": "2H", "quadrupole_coupling_size_MHz": 0.196, "highest_NQR_line_MHz": 0.149}, "H6": {"Vzz_1e21_V_per_m2": 2.64, "asymmetry": 0.09, "isotope": "2H", "quadrupole_coupling_size_MHz": 0.183, "highest_NQR_line_MHz": 0.141}, "H7": {"Vzz_1e21_V_per_m2": 2.83, "asymmetry": 0.03, "isotope": "2H", "quadrupole_coupling_size_MHz": 0.196, "highest_NQR_line_MHz": 0.148}, "H8": {"Vzz_1e21_V_per_m2": 2.88, "asymmetry": 0.06, "isotope": "2H", "quadrupole_coupling_size_MHz": 0.199, "highest_NQR_line_MHz": 0.152}, "H9": {"Vzz_1e21_V_per_m2": 2.75, "asymmetry": 0.11, "isotope": "2H", "quadrupole_coupling_size_MHz": 0.19, "highest_NQR_line_MHz": 0.148}, "H10": {"Vzz_1e21_V_per_m2": 2.63, "asymmetry": 0.06, "isotope": "2H", "quadrupole_coupling_size_MHz": 0.182, "highest_NQR_line_MHz": 0.139}, "H11": {"Vzz_1e21_V_per_m2": 2.78, "asymmetry": 0.04, "isotope": "2H", "quadrupole_coupling_size_MHz": 0.192, "highest_NQR_line_MHz": 0.146}, "H12": {"Vzz_1e21_V_per_m2": 2.86, "asymmetry": 0.06, "isotope": "2H", "quadrupole_coupling_size_MHz": 0.198, "highest_NQR_line_MHz": 0.151}, "H13": {"Vzz_1e21_V_per_m2": 2.71, "asymmetry": 0.04, "isotope": "2H", "quadrupole_coupling_size_MHz": 0.187, "highest_NQR_line_MHz": 0.143}, "H14": {"Vzz_1e21_V_per_m2": 2.91, "asymmetry": 0.06, "isotope": "2H", "quadrupole_coupling_size_MHz": 0.201, "highest_NQR_line_MHz": 0.154}, "H15": {"Vzz_1e21_V_per_m2": 2.69, "asymmetry": 0.05, "isotope": "2H", "quadrupole_coupling_size_MHz": 0.186, "highest_NQR_line_MHz": 0.142}, "H16": {"Vzz_1e21_V_per_m2": 2.72, "asymmetry": 0.06, "isotope": "2H", "quadrupole_coupling_size_MHz": 0.188, "highest_NQR_line_MHz": 0.144}, "H17": {"Vzz_1e21_V_per_m2": 2.84, "asymmetry": 0.04, "isotope": "2H", "quadrupole_coupling_size_MHz": 0.196, "highest_NQR_line_MHz": 0.149}, "H18": {"Vzz_1e21_V_per_m2": 2.83, "asymmetry": 0.04, "isotope": "2H", "quadrupole_coupling_size_MHz": 0.196, "highest_NQR_line_MHz": 0.149}, "H19": {"Vzz_1e21_V_per_m2": 2.95, "asymmetry": 0.06, "isotope": "2H", "quadrupole_coupling_size_MHz": 0.204, "highest_NQR_line_MHz": 0.156}, "H20": {"Vzz_1e21_V_per_m2": 3.3, "asymmetry": 0.2, "isotope": "2H", "quadrupole_coupling_size_MHz": 0.228, "highest_NQR_line_MHz": 0.183}, "H21": {"Vzz_1e21_V_per_m2": 2.84, "asymmetry": 0.07, "isotope": "2H", "quadrupole_coupling_size_MHz": 0.196, "highest_NQR_line_MHz": 0.15}, "H22": {"Vzz_1e21_V_per_m2": 2.68, "asymmetry": 0.03, "isotope": "2H", "quadrupole_coupling_size_MHz": 0.185, "highest_NQR_line_MHz": 0.141}, "H23": {"Vzz_1e21_V_per_m2": 2.7, "asymmetry": 0.04, "isotope": "2H", "quadrupole_coupling_size_MHz": 0.187, "highest_NQR_line_MHz": 0.142}, "H24": {"Vzz_1e21_V_per_m2": 2.95, "asymmetry": 0.06, "isotope": "2H", "quadrupole_coupling_size_MHz": 0.204, "highest_NQR_line_MHz": 0.156}, "H25": {"Vzz_1e21_V_per_m2": 2.83, "asymmetry": 0.06, "isotope": "2H", "quadrupole_coupling_size_MHz": 0.196, "highest_NQR_line_MHz": 0.15}, "O1": {"Vzz_1e21_V_per_m2": -17.9, "asymmetry": 0.18, "isotope": "17O", "quadrupole_coupling_size_MHz": 11.1, "highest_NQR_line_MHz": 3.3}, "O2": {"Vzz_1e21_V_per_m2": -13.5, "asymmetry": 0.56, "isotope": "17O", "quadrupole_coupling_size_MHz": 8.35, "highest_NQR_line_MHz": 2.37}, "O3": {"Vzz_1e21_V_per_m2": 15.5, "asymmetry": 0.31, "isotope": "17O", "quadrupole_coupling_size_MHz": 9.58, "highest_NQR_line_MHz": 2.82}, "O4": {"Vzz_1e21_V_per_m2": 13.2, "asymmetry": 0.01, "isotope": "17O", "quadrupole_coupling_size_MHz": 8.17, "highest_NQR_line_MHz": 2.45}, "O5": {"Vzz_1e21_V_per_m2": -14.6, "asymmetry": 0.03, "isotope": "17O", "quadrupole_coupling_size_MHz": 9.03, "highest_NQR_line_MHz": 2.71}, "O6": {"Vzz_1e21_V_per_m2": 16.2, "asymmetry": 0.49, "isotope": "17O", "quadrupole_coupling_size_MHz": 10.1, "highest_NQR_line_MHz": 2.89}, "N": {"Vzz_1e21_V_per_m2": -9.25, "asymmetry": 0.24, "Vzz_axis": "at 85° to the line to its nearest atom, an H", "isotope": "14N", "quadrupole_coupling_size_MHz": 4.57, "highest_NQR_line_MHz": 3.7}}}, "structure": {"cell": {"a": 5.147, "b": 9.747, "c": 10.581, "alpha": 65.16, "beta": 84.31, "gamma": 80.94}, "sites": [["C", "1a", 0, 0, 0], ["C", "1a", 0.0052, 0.6117, 0.2747], ["C", "1a", 0.0286, 0.8473, 0.11], ["C", "1a", 0.1115, 0.6116, 0.6708], ["C", "1a", 0.1749, 0.2396, 0.2575], ["C", "1a", 0.2268, 0.6642, 0.289], ["C", "1a", 0.2551, 0.9617, 0.4242], ["C", "1a", 0.3783, 0.1055, 0.3351], ["C", "1a", 0.4182, 0.1784, 0.5266], ["C", "1a", 0.4265, 0.4168, 0.6508], ["C", "1a", 0.4551, 0.6628, 0.9381], ["C", "1a", 0.5067, 0.2452, 0.7118], ["C", "1a", 0.5006, 0.7816, 0.8099], ["C", "1a", 0.5831, 0.0756, 0.2331], ["C", "1a", 0.6302, 0.529, 0.9818], ["C", "1a", 0.7174, 0.2074, 0.8172], ["C", "1a", 0.7154, 0.7642, 0.7248], ["C", "1a", 0.7874, 0.037, 0.8983], ["C", "1a", 0.8455, 0.5114, 0.8972], ["C", "1a", 0.878, 0.7298, 0.1582], ["C", "1a", 0.8868, 0.6282, 0.7668], ["H", "1a", 0.0016, 0.2476, 0.323], ["H", "1a", 0.048, 0.6569, 0.5636], ["H", "1a", 0.1154, 0.2239, 0.1687], ["H", "1a", 0.1219, 0.9777, 0.505], ["H", "1a", 0.1439, 0.9339, 0.3575], ["H", "1a", 0.2736, 0.6707, 0.6727], ["H", "1a", 0.2599, 0.3464, 0.2176], ["H", "1a", 0.2834, 0.6738, 1.0028], ["H", "1a", 0.3825, 0.6165, 0.3624], ["H", "1a", 0.334, 0.191, 0.7653], ["H", "1a", 0.4075, 0.866, 0.4718], ["H", "1a", 0.3663, 0.8872, 0.7747], ["H", "1a", 0.4867, 0.0441, 0.1637], ["H", "1a", 0.5988, 0.4371, 0.0826], ["H", "1a", 0.6131, 0.9842, 0.9532], ["H", "1a", 0.641, 0.2589, 0.8897], ["H", "1a", 0.6784, 0.1768, 0.1708], ["H", "1a", 0.7337, 0.9825, 0.2888], ["H", "1a", 0.6979, 0.7295, 0.1145], ["H", "1a", 0.7901, 0.1945, 0.5707], ["H", "1a", 0.7469, 0.8562, 0.6237], ["H", "1a", 0.8597, 0.9816, 0.8278], ["H", "1a", 0.8915, 0.2607, 0.7639], ["H", "1a", 0.9418, 0.503, 0.3415], ["H", "1a", 0.9786, 0.4058, 0.9306], ["O", "1a", 0.1455, 0.0926, 0.9905], ["O", "1a", 0.1799, 0.1946, 0.551], ["O", "1a", 0.2068, 0.4521, 0.7148], ["O", "1a", 0.2432, 0.8066, 0.1908], ["O", "1a", 0.5486, 0.5091, 0.5593], ["O", "1a", 0.5362, 0.1419, 0.424], ["N", "1a", 0.598, 0.1933, 0.6038]], "relaxed_in": "r²SCAN+rVV10", "starting_structure": "a measured one from the Crystallography Open Database"}, "ground_state": {"method": "r²SCAN+rVV10", "program": "dft", "energy_above_hull_meV_per_atom": 178, "magnetic_order": "none"}, "notes_on_the_results": {"notes": ["By Löwdin's projections, N's p orbital along the axis of Vzz holds 1.66 electrons, and the two across it 1.23 each on average. These counts move charge from anions to cations, so they compare only between sites with like neighbours, and to about 0.03 electron. In our tests such counts followed large changes of a gradient, but not always those of about 10%.", "Where the asymmetry is near 1, Vzz's sign and axis say little.", "The remaining notes are on the crystal's structure and ground state.", "Its volume ends 6% smaller than in the measured structure from which it began. The calculation leaves out thermal and zero-point expansion."]}, "run_times": {"this_property": ["r²SCAN+rVV10 single point with electric field gradients (53 atoms, 96 k-points): 36 s on 16 vCPUs (AMD EPYC).", "r²SCAN+rVV10 single point (53 atoms, 96 k-points): 47 s on 16 vCPUs (AMD EPYC).", "Together these used 22 vCPU-minutes."]}}